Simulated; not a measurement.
{"formula": "Mg5Au4In", "space_group": "P4/mmm", "property": "relaxed structure and formation energy", "method": {"name": "r²SCAN", "program": "dft", "known_error": "On alloys and other crystals with few anions or none in our tests, it missed measured formation enthalpies by 0.05 eV per atom and volumes by 1.5% on average. Its competing phases and elements may have used any of our builds. Put on one zero, their energies agreed within 0.13 meV per atom in nine of ten, but about one magnetic run in fifty ended in another state."}, "notes": ["The values with spin–orbit coupling rest on a further run, with no atom moved. All the others leave it out.", "The hull is built from a list of measured and predicted phases of these elements, in the same method. Most of those were relaxed by a learned potential and then loosely by DFT, which in a few left the potential's cell as it was.", "In our tests the cohesive energies of 22 transition metals missed by 0.4 eV per atom on average, and a compound carries its elements' errors in proportion.", "The states at the Fermi level are averaged over about 0.1 eV.", "A label such as Mg1 counts that element's sites, in the structure's order.", "The formation energy is relative to hcp Mg, fcc Au and tetragonal In.", "Our list of phases has no other structure of this formula, so none was compared."], "structure": {"cell": {"a": 3.276, "c": 17.295}, "sites": [["Mg", "1a", 0, 0, 0], ["Mg", "2g", 0, 0, 0.1882], ["Mg", "2g", 0, 0, 0.3747], ["Au", "2h", 0.5, 0.5, 0.0941], ["Au", "2h", 0.5, 0.5, 0.2834], ["In", "1d", 0.5, 0.5, 0.5]], "relaxed_in": "r²SCAN", "before_relaxation": {"source": "a calculated one from the Alexandria database", "space_group": "P4/mmm", "cell": {"a": 3.414, "c": 16.259}, "sites": [["Mg", "1a", 0, 0, 0], ["Mg", "2g", 0, 0, 0.1928], ["Mg", "2g", 0, 0, 0.3822], ["Au", "2h", 0.5, 0.5, 0.0968], ["Au", "2h", 0.5, 0.5, 0.2914], ["In", "1d", 0.5, 0.5, 0.5]]}}, "values": {"formation_energy_eV_per_atom": -0.519, "energy_above_hull_meV_per_atom": 20, "cohesive_energy_eV_per_atom": 2.98, "band_gap_eV": 0.0, "states_at_fermi_level_per_eV_per_atom": 0.27, "unenhanced_sommerfeld_coefficient_mJ_per_K2_per_mol_of_atoms": 0.63, "density_g_per_cm3": 9.16, "volume_Å3_per_atom": 18.56, "magnetic_order": "none", "formation_energy_with_spin_orbit_eV_per_atom": -0.526, "band_gap_with_spin_orbit_eV": 0.0, "states_at_fermi_level_with_spin_orbit_per_eV_per_atom": 0.28, "dimensions_of_bonding": 3, "is_polar": false, "nearest_neighbours_Å": {"Mg–Au": 2.8, "Mg–In": 3.17}, "neighbours": {"Mg1": "8 Au at 2.83 Å and 6 Mg (2 at 3.26 and 4 at 3.28 Å)", "Mg2": "8 Au (4 at 2.83 and 4 at 2.84 Å) and 6 Mg (1 at 3.22, 1 at 3.26 and 4 at 3.28 Å)", "Mg3": "4 Au at 2.80 Å, 4 In at 3.17 Å and 5 Mg (1 at 3.22 and 4 at 3.28 Å)", "Au1": "8 Mg at 2.83 Å and 6 Au (1 at 3.26, 1 at 3.27 and 4 at 3.28 Å)", "Au2": "8 Mg (4 at 2.80 and 4 at 2.84 Å) and 5 Au (1 at 3.27 and 4 at 3.28 Å)", "In": "8 Mg at 3.17 Å and 4 In at 3.28 Å"}, "shortest_distances_of_other_pairs_Å": {"Au–In": 3.75}, "lowest_mixture_of_other_formulas": [{"formula": "Mg5Au3", "space_group": "I4/mcm", "share_of_atoms": 0.4, "formation_energy_eV_per_atom": -0.542, "structure_is_from": "Alexandria"}, {"formula": "MgAu", "space_group": "Pm-3m", "share_of_atoms": 0.3, "formation_energy_eV_per_atom": -0.61, "structure_is_from": "the Materials Project"}, {"formula": "MgAuIn", "space_group": "F-43m", "share_of_atoms": 0.3, "formation_energy_eV_per_atom": -0.464, "structure_is_from": "Alexandria"}], "energy_above_that_mixture_meV_per_atom": 20}, "notes_on_the_results": {"notes": ["DFT reaches this structure both by itself and after a learned potential has taken the relaxation's first steps. No distortion of lower symmetry was looked for, except any that an order of spins or orbitals brings, so the crystal may be unstable against one.", "The relaxed crystal is itself among the listed phases, one from Alexandria.", "No lower state came from starting with parallel spins."]}, "run_times": {"relaxation_and_ground_state": ["The learned potential PET-MAD, first guess at the structure, which DFT may not use (10 atoms): 17 s on 4 vCPUs (AMD EPYC).", "r²SCAN single point, 6 runs (10 atoms): from 10 s (162 k-points, light settings) to 18 s (484 k-points) on 4 vCPUs (AMD EPYC), summing to 78 s.", "r²SCAN relaxation, 2 runs (10 atoms): 11 s (256 k-points, 8 steps) and 17 s (484 k-points, 9 steps) on 16 vCPUs (AMD EPYC).", "r²SCAN relaxation, 2 runs (10 atoms, 72 k-points): 11 s (2 steps) and 13 s (8 steps) on 4 vCPUs (AMD EPYC).", "r²SCAN single point with band energies (10 atoms, 288 k-points, bands at 141 k-points): 12 s on 16 vCPUs (AMD EPYC).", "r²SCAN single point with density of states (10 atoms, 98 k-points, 784-point k-mesh for the density of states): 16 s on 4 vCPUs (AMD EPYC).", "r²SCAN+SOC single point with density of states (10 atoms, 98 k-points, 784-point k-mesh for the density of states): 20 s on 16 vCPUs (AMD EPYC).", "Together these used 25 vCPU-minutes."]}}